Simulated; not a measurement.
{"formula": "CeFe4P12", "space_group": "Im-3", "property": "point defect", "of": {"defect": "S on P's site"}, "method": {"name": "DD-RSH-CAM supercell at one k-point, with the atoms held where r²SCAN left them after a search in PBEsol, and corrected for its size", "program": "VASP 6.6.1, with our DFT code for the band gap and the permittivities, and pydefect 0.10.1 for the correction", "known_error": "Seventeen donors' levels were 0.19 eV from measured ones on average, but the six deeper than 0.1 eV were 0.4 off and the worst 1.7."}, "notes": ["Charges from +1 to −1 were calculated, in a supercell of 68 atoms whose images lie 11.0 Å apart. There, at one mean-value k-point, away from Γ, VASP relaxed ten defect structures with PBEsol, and then, with r²SCAN, the best at each charge that the defect held. A relaxation stops, often at its first step in the second functional, once it is predicted to gain under 4 meV more in the first or 8 meV in the second, and that gain is counted. One that runs out of steps may have up to 50 meV left. The size correction (after Kumagai and Oba) uses a static permittivity of 38.", "The remaining notes are on the crystal's structure and ground state.", "r²SCAN leaves the 4f electron of trivalent Ce at the Fermi level, which can make an insulator a metal. A partly filled 4f shell has several states in r²SCAN, and a calculation can end in one that is up to 0.1 eV per atom above the lowest."], "caution": "Some of these results are doubtful; see the notes after them.", "values": {}, "structure": {"cell": {"a": 7.761}, "sites": [["Ce", "2a", 0, 0, 0], ["Fe", "8c", 0.25, 0.25, 0.25], ["P", "24g", 0, 0.151, 0.3513]], "relaxed_in": "r²SCAN", "starting_structure": "a calculated one from the Materials Project"}, "ground_state": {"method": "r²SCAN", "program": "our DFT code", "energy_above_hull_meV_per_atom": 0, "magnetic_order": "none"}, "notes_on_the_results": {"notes": ["VASP then ran DD-RSH-CAM on three of the defect's structures and on the perfect cell, with the atoms held. Those are the states that were stable in r²SCAN or might become so, and the hybrid hasn't tested any other charge. The valence-band top is the perfect cell's highest level, moved by r²SCAN's step from its k-point to the true top, and the gap of 0.9 eV is DD-RSH-CAM's by our DFT code. DD-RSH-CAM's share of exact exchange falls from 100% at short range to 4% at long range, which is the inverse of the crystal's electronic permittivity, and is half way between at 0.3 Å. Where a band edge is made of d levels whose shell isn't full, DD-RSH-CAM's gap can be far too wide: by 1 to 3 eV in the monoxides from MnO to NiO (Liu et al., 2020, J. Phys.: Condens. Matter 32, 015502). In our tests it is 0.7 eV too wide in TiO₂, whose shell is empty, and in LiCoO₂, whose cobalt has no moment, it is 6.5 eV where HSE06 gives 4.2. Where a band edge is made of f levels, DD-RSH-CAM's gap can be far too wide. In our tests of CeO₂ and ThO₂, whose f shells are empty, it is 5.0 and 7.3 eV, where HSE06 gives 3.6 and 6.1.", "Its levels in DD-RSH-CAM aren't settled, since not every run finished soundly.", "Counting from the valence-band top, the study from r²SCAN's energies, in HSE06's gap of 1.2 eV, has (+1/0) not settled.", "These further numbers aren't settled. By DD-RSH-CAM's own states, at +1 and −1, (+1/−1) lies 0.40 eV below the conduction-band bottom.", "The remaining notes are on the crystal's structure and ground state.", "At its size, the gap in r²SCAN is typically 20 to 40% too narrow, by our tests, and can be under half the real one."]}, "run_times": {"this_property": ["Our DFT code, r²SCAN DFPT permittivity and Born charges with their ground state (17 atoms, 6×6×6 k-mesh, 8×8×8 k-mesh for the field's response in a reduced basis): 3.1 min on 16 vCPUs (Intel Xeon).", "Our DFT code, RPA@r²SCAN dielectric matrix at one q-point with its ground state (17 atoms, 2 k-points, 975 empty bands, 150 eV screening cutoff): 14 s on 16 vCPUs (AMD EPYC).", "Our DFT code, DD-RSH-CAM single point (17 atoms, 4×4×4 k-mesh): 27 s on 16 vCPUs (AMD EPYC).", "Our DFT code, DD-RSH-CAM's screened stand-in single point with band energies (17 atoms, 4×4×4 k-mesh, bands at 1 k-point): 36 s on 16 vCPUs (AMD EPYC).", "Our DFT code, r²SCAN single point (17 atoms, 4×4×4 k-mesh): 22 s on 4 vCPUs (Intel Xeon Platinum 8175M).", "Our DFT code, HSE06 single point with band energies (17 atoms, 4×4×4 k-mesh, bands at 1 k-point): 54 s on 16 vCPUs (Intel Xeon).", "Our DFT code, r²SCAN single point with band energies (17 atoms, 5×5×5 k-mesh, bands at 4 k-points): 10 s on 4 vCPUs (Intel Xeon).", "Our DFT code, r²SCAN DFPT Γ-point phonons, permittivity and Born charges with their ground state (17 atoms, 6×6×6 k-mesh, 8×8×8 k-mesh for the field's response in a reduced basis): 9.9 min on 16 vCPUs (AMD EPYC).", "pydefect, finite-size charge corrections, 15 runs: 2 to 3 s each on 4 vCPUs (AMD EPYC), summing to 38 s.", "Its runs, timed or not, include those on the perfect crystal, and the semilocal search for the defect's structures."]}}